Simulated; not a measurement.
{"about": "The threshold displacement energy is the least kinetic energy that one atom of a crystal has to be given for a defect to be left behind. It decides which ions and electrons damage the crystal in plasma etching, ion implantation and electron microscopy, and it depends strongly on the direction of the kick.", "case": "N, bonded to 4 Ga, in GaN (wurtzite structure), kicked in one direction (about 3° off [1 1 −2 0], 38° from pointing at a bonded neighbour)", "series": ["Displacing N, bonded to 4 Ga, in GaN (wurtzite structure), as the kick's direction (indexed in hexagonal axes) changes", "Displacing an atom X, bonded to 4 A, in crystals AX of the wurtzite structure, with the kick's direction fixed (about 3° off [1 1 −2 0], 38° from pointing at a bonded neighbour), as the crystal changes"], "method": "Born–Oppenheimer molecular dynamics in r²SCAN, in VASP (plane waves to 400 eV, the PAW files Ga_d_GW, N_GW_new, the Γ point alone, no spin, and Gaussian smearing of 0.1 eV), in a cell of 192 atoms at the lattice constants of r²SCAN. One atom of the relaxed crystal is given the kick, and our own velocity Verlet integrator moves the atoms on VASP's forces. Friction on the half of the atoms that lie farthest from the kick stands in for the rest of the crystal. A trajectory ends once every atom is back on a site of its own element, though not necessarily its first one, or once the damage has stopped changing. What is left is then relaxed, and counts as damage if an atom is still out of place and the cell lies over 0.5 eV above the perfect one. The kick is raised in strides of 20%, or more while no atom gets far, and the first stride that leaves damage is halved. Where an atom first went over 1.8 bonds and came back, at under two thirds of the threshold, the kicks 9.5% on either side are tried too.", "limits": "The nuclei are classical and start at rest, with no thermal or zero-point motion, which would blur the threshold. The electrons stay in their lowest state without spin, so excited states and doping play no part. The cell as a whole is neutral, though a vacancy and an interstitial in it can take opposite charges. Damage counts as lasting if it's still there at the end, however small the barrier to its healing, so much of it may not survive at room temperature. A stronger kick doesn't always leave more damage, and a narrow window of damage can be missed between the kicks that were tried, or below them.", "tests_of_the_method": "The cell's size, the friction and the rules for ending a trajectory were tested without DFT, on 180 thresholds in eight classical models of Si, diamond, SiC, GaN, CdTe, quartz and MgO, against longer runs in cells of about 4,000 atoms with no friction, and with the damage relaxed in both. Of the thresholds for any damage, 60% were the same and 86% within 20%, but 8% differed by over a factor of 1.5, and those for a vacancy and an interstitial did about as well. In the same models a search in steps of 9.5% found a lower window of damage in a tenth of the cases, a median 30% lower. The PAW files' errors at short range are from two free atoms' energy in r²SCAN, in VASP at 400 eV, less that with all electrons, in PySCF. Of 24 relaxed vacancy–interstitial pairs that were drawn at random (in Al2O3, AlN, GaAs, Ge, MgO, Si3N4, SiC, SiGe, SiO2), and run for 0.5 ps at about 250 K, 24 lasted. ", "lab_check": "In tetrahedral semiconductors this method passed its check against measurements. It sets r²SCAN's least threshold for a vacancy and an interstitial, over 10 to 16 directions, against one study's least threshold for each atom, as measured by irradiation with electrons: Si in Si, 10.4 against 12.9 eV (−19%, Loferski and Rappaport, Phys. Rev. 111, 432 (1958)); Ge in Ge, 9.52 against 14.5 eV (−34%, Loferski and Rappaport, Phys. Rev. 111, 432 (1958)); C in diamond, 31.1 against 35 eV (−11%, Phys. Rev. B 14, 3690 (1976)); C in SiC (3C), 18 against 21 eV (−14%, Limoge, C. R. Physique 9, 370 (2008)); As in GaAs, 10.4 against 10 eV (+4%, Barry et al., IEEE Trans. Nucl. Sci. 37, 1726 (1990)); P in InP, 10.4 against 8 eV (+30%, Massarani and Bourgoin, Phys. Rev. B 34, 2470 (1986)); Ga in GaN, 23.7 against 19 eV (+25%, IEEE Trans. Nucl. Sci. (2002)). The median error is 19%, against a pass mark of 25%. Of the 13 pairs whose measured values differ by a factor of 1.5 or more, 11 are in the right order, against a mark of 80%, and the error in their log ratios is 32% of those ratios' size, against a mark of 50%. Our rule for an empty site was changed after InP's first results had been seen. That is 7 of the 14 atoms that were planned, and the rest were left out for their cost and their little use in chips. Indium in InP wasn't among them, as its two measurements disagree (3 to 4 eV, and 6.7), but our 10.4 eV is at least 55% over both, and with 6.7 the pairs' order would just miss its mark. Our damage may be among any element and has to last only a picosecond or less, whereas a measurement is put down to one element, and sees only defects that last far longer.", "crystal_in_r²SCAN": {"name": "GaN (wurtzite structure)", "axes_in_which_directions_are_indexed_Å": {"a": [3.188, 0.0, 0.0], "b": [-1.594, 2.761, 0.0], "c": [0.0, 0.0, 5.192]}, "volume_per_atom_Å³": 11.42, "masses_Da": {"Ga": 69.72, "N": 14.01}, "shortest_distance_between_the_supercell's_images_Å": 14.1, "the_struck_atom's_bonds_Å": {"Ga": [1.95, 1.95, 1.95, 1.96]}, "the_struck_atom's_Bader_charge": -1.6, "mean_Bader_charges": {"Ga": 1.6, "N": -1.6}}, "direction": {"name": "about 3° off [1 1 −2 0], 38° from pointing at a bonded neighbour", "unit_vector": [0.539, 0.842, -0.024], "atoms_near_its_line": [{"element": "Ga", "ahead_Å": 1.53, "aside_Å": 1.2}, {"element": "N", "ahead_Å": 3.18, "aside_Å": 0.17}, {"element": "Ga", "ahead_Å": 3.23, "aside_Å": 1.88}, {"element": "Ga", "ahead_Å": 3.25, "aside_Å": 1.84}, {"element": "Ga", "ahead_Å": 4.72, "aside_Å": 1.37}]}, "threshold_displacement_energy_in_r²SCAN": {"for_any_lasting_damage": {"eV": 15.0, "between_eV": [14.3, 15.7]}, "for_a_vacancy_and_an_interstitial": {"eV": 15.0, "between_eV": [14.3, 15.7]}, "about": "Each is the middle of the two kicks that it lies between. The second needs an empty site: one that is left over when as many sites as possible are each given an atom of their own, within 0.8 of their shortest bond, or 0.65 for an atom of another element that has a nearer site. The second is usually sought up to three times the first, or 153 eV. The first also counts switched bonds and swapped atoms, if they cost over 0.5 eV. Either counts damage among any of the crystal's elements, and not only the struck one."}, "kicks_tried_in_r²SCAN": [{"kick_eV": 11.9, "outcome": "no damage: the crystal healed", "farthest_move_of_the_struck_atom_Å": 1.87, "most_kinetic_energy_of_another_atom_eV": 1.1, "fs": 220, "steps": 120, "drift_in_energy_as_percent_of_the_kick": 3.1}, {"kick_eV": 14.3, "outcome": "no damage: the crystal healed", "farthest_move_of_the_struck_atom_Å": 2.68, "most_kinetic_energy_of_another_atom_eV": 1.2, "fs": 596, "steps": 211, "drift_in_energy_as_percent_of_the_kick": 4.0}, {"kick_eV": 15.7, "outcome": "damage (empty sites: 1 N; atoms between sites or sharing one: 2 N)", "farthest_move_of_the_struck_atom_Å": 2.79, "most_kinetic_energy_of_another_atom_eV": 1.3, "stored_energy_eV": 7.48, "fs": 322, "steps": 117, "drift_in_energy_as_percent_of_the_kick": 0.9}, {"kick_eV": 17.2, "outcome": "damage (empty sites: 1 N; atoms between sites or sharing one: 2 N)", "farthest_move_of_the_struck_atom_Å": 3.48, "most_kinetic_energy_of_another_atom_eV": 1.4, "stored_energy_eV": 7.48, "fs": 535, "steps": 183, "drift_in_energy_as_percent_of_the_kick": 1.2}], "course_of_the_weakest_damaging_kick_in_r²SCAN": {"kick_eV": 15.7, "columns": ["fs", "the struck atom's distance from its site, Å", "its kinetic energy, eV", "the cell's potential energy, eV"], "rows": [[2.29, 0.33, 14.61, 1.1], [3.83, 0.54, 12.67, 3.03], [5.4, 0.74, 10.17, 5.44], [7.96, 1.01, 8.07, 6.97], [12.02, 1.37, 8.08, 6.08], [17.34, 1.79, 4.9, 9.06], [26.91, 2.32, 2.44, 11.92], [38.41, 2.52, 1.29, 11.0], [59.07, 2.18, 0.02, 12.07], [88.78, 2.52, 0.45, 12.36], [130.89, 2.53, 0.7, 11.48], [195.81, 2.33, 0.16, 11.47], [293.84, 2.35, 0.2, 11.2]], "highest_potential_energy": {"eV": 13.15, "as_percent_of_the_kick": 84, "fs": 78.3, "the_struck_atom's_distance_from_its_site_Å": 2.37}, "most_kinetic_energy_of_another_atom": {"element": "Ga", "eV": 1.29, "fs": 13.1}, "closest_approaches_Å": {"Ga–Ga": 2.72, "Ga–N": 1.45, "N–N": 1.28}, "error_of_the_PAW_files_for_two_free_atoms_that_close_as_percent_of_the_kick": {"Ga–N": 1.1, "N–N": 0.3}}, "what_it_leaves_in_r²SCAN": {"kick_eV": 15.7, "the_struck_atom_ends": "sharing a site of N with an atom of N, 2.5 Å from its start", "empty_sites": [{"element": "N", "from_the_struck_atom's_site_Å": 0.0}], "atoms_out_of_place": 2, "those_atoms": [{"atom": "the struck N (number 2)", "moved_Å": 2.48, "nearest_site": "N", "from_that_site_Å": 0.84, "from_the_nearest_empty_site_or_its_periodic_image_Å": 2.48, "shares_that_site_with_number": 98, "neighbours_Å": [["N", 1.44], ["Ga", 1.84], ["Ga", 1.84]]}, {"atom": "another N (number 98)", "moved_Å": 0.7, "nearest_site": "N", "from_that_site_Å": 0.7, "from_the_nearest_empty_site_or_its_periodic_image_Å": 3.51, "shares_that_site_with_number": 2, "neighbours_Å": [["N", 1.44], ["Ga", 1.85], ["Ga", 1.86], ["Ga", 2.38]]}], "atoms_that_took_a_like_atom's_site": 0, "stored_energy_eV": 7.48, "stored_as_percent_of_the_kick": 48}, "energies_by_method": {"about": "Single points in VASP, without spin, on the r²SCAN structures from the kick of 15.7 eV, each less the perfect cell's energy in the same method. They show how far the methods agree on the energies behind the threshold, and aren't thresholds themselves.", "potential_energy_of_its_highest_frame": {"r²SCAN": {"eV": 13.15}, "PBEsol": {"eV": 12.2, "percent_over_r²SCAN": -7.2}, "RPBE": {"eV": 12.43, "percent_over_r²SCAN": -5.4}, "HSE06": {"eV": 13.34, "percent_over_r²SCAN": 1.4}, "with_other_settings": {"r²SCAN on four k-points": {"eV": 13.26, "percent_over_r²SCAN": 0.9}, "r²SCAN at 900 eV, with the PAW files Ga_d_GW, N_h_GW": {"eV": 13.16, "percent_over_r²SCAN": 0.1}}, "the_methods_agree_on_its_sign": true}, "energy_stored_in_the_relaxed_damage": {"r²SCAN": {"eV": 7.48}, "PBEsol": {"eV": 6.75, "percent_over_r²SCAN": -9.7}, "RPBE": {"eV": 7.01, "percent_over_r²SCAN": -6.3}, "HSE06": {"eV": 7.42, "percent_over_r²SCAN": -0.8}, "with_other_settings": {"r²SCAN on four k-points": {"eV": 7.59, "percent_over_r²SCAN": 1.5}, "r²SCAN at 900 eV, with the PAW files Ga_d_GW, N_h_GW": {"eV": 7.46, "percent_over_r²SCAN": -0.3}}, "the_methods_agree_on_its_sign": true}, "spin": "In r²SCAN, a start from parallel moments on the atoms around the damage finds no lower state with spin."}, "projectiles_from_r²SCAN's_threshold_for_any_damage": {"about": "The least energy with which each could hand a free atom of this element 15.0 eV, in one head-on collision. These aren't a real ion's thresholds: it loses energy on its way in and pushes on several atoms at once, but in a compound can hand on more by way of another element's atom.", "ions_eV": {"H": 59.9, "He": 21.7, "B": 15.3, "F": 15.4, "Ar": 19.5, "As": 28.3, "Xe": 43.1}, "electron_keV": 88.1}, "doubts": ["Some of these results are doubtful; see the notes after them."], "structures": {"about": "Lengths are in Å, positions are Cartesian, and atoms are counted from 0.", "primitive_cell": {"symbols": ["Ga", "Ga", "N", "N"], "cell": [[3.1878, 0.0, 0.0], [-1.5939, 2.7608, 0.0], [0.0, 0.0, 5.1916]], "positions": [[0.0, 1.8405, 0.0001], [1.5939, 0.9203, 2.5959], [0.0, 1.8405, 1.956], [1.5939, 0.9203, 4.5518]]}, "struck_atom_of_the_primitive_cell": 2, "supercell_in_primitive_vectors": [[3, 3, -2], [-3, -3, -2], [1, 5, 0]], "struck_atom_of_the_supercell": {"number": 2, "starts_at": [-3.188, -3.681, -8.427]}, "supercell_after_the_kick_of_15.7_eV": {"symbols": ["Ga", "Ga", "N", "N", "Ga", "Ga", "N", "N", "Ga", "Ga", "N", "N", "Ga", "Ga", "N", "N", "Ga", "Ga", "N", "N", "Ga", "Ga", "N", "N", "Ga", "Ga", "N", "N", "Ga", "Ga", "N", "N", "Ga", "Ga", "N", "N", "Ga", "Ga", "N", "N", "Ga", "Ga", "N", "N", "Ga", "Ga", "N", "N", "Ga", "Ga", "N", "N", "Ga", "Ga", "N", "N", "Ga", "Ga", "N", "N", "Ga", "Ga", "N", "N", "Ga", "Ga", "N", "N", "Ga", "Ga", "N", "N", "Ga", "Ga", "N", "N", "Ga", "Ga", "N", "N", "Ga", "Ga", "N", "N", "Ga", "Ga", "N", "N", "Ga", "Ga", "N", "N", "Ga", "Ga", "N", "N", "Ga", "Ga", "N", "N", "Ga", "Ga", "N", "N", "Ga", "Ga", "N", "N", "Ga", "Ga", "N", "N", "Ga", "Ga", "N", "N", "Ga", "Ga", "N", "N", "Ga", "Ga", "N", "N", "Ga", "Ga", "N", "N", "Ga", "Ga", "N", "N", "Ga", "Ga", "N", "N", "Ga", "Ga", "N", "N", "Ga", "Ga", "N", "N", "Ga", "Ga", "N", "N", "Ga", "Ga", "N", "N", "Ga", "Ga", "N", "N", "Ga", "Ga", "N", "N", "Ga", "Ga", "N", "N", "Ga", "Ga", "N", "N", "Ga", "Ga", "N", "N", "Ga", "Ga", "N", "N", "Ga", "Ga", "N", "N", "Ga", "Ga", "N", "N", "Ga", "Ga", "N", "N", "Ga", "Ga", "N", "N"], "cell": [[4.7818, 8.2823, -10.3832], [-4.7818, -8.2823, -10.3832], [-4.7818, 13.8038, 0.0]], "positions": [[-3.19, -3.71, -10.51], [-1.96, -4.74, -7.81], [-0.74, -3.78, -8.8], [-1.67, -4.63, -5.88], [-4.78, -0.92, -10.38], [-3.14, -1.8, -7.76], [-4.75, -0.95, -8.43], [-3.18, -1.85, -5.83], [-6.38, 1.83, -10.39], [-4.77, 0.92, -7.78], [-6.37, 1.82, -8.43], [-4.78, 0.92, -5.83], [-7.99, 4.57, -10.4], [-6.38, 3.67, -7.79], [-7.99, 4.54, -8.44], [-6.38, 3.68, -5.84], [-1.6, -0.92, -15.58], [0.0, -1.83, -12.99], [-1.6, -0.92, -13.62], [0.01, -1.83, -11.05], [-1.56, -0.95, -10.36], [0.09, -1.64, -7.66], [-1.56, -0.9, -8.4], [0.01, -1.71, -5.72], [-1.6, -0.88, -5.15], [-0.01, -1.87, -2.65], [-1.61, -0.91, -3.21], [-0.02, -1.86, -0.67], [-3.18, 1.84, -15.57], [-1.59, 0.92, -12.97], [-3.18, 1.84, -13.61], [-1.59, 0.9, -11.01], [-3.18, 1.84, -10.38], [-1.59, 0.96, -7.77], [-3.19, 1.85, -8.42], [-1.6, 0.94, -5.82], [-3.19, 1.85, -5.18], [-1.6, 0.92, -2.58], [-3.19, 1.84, -3.23], [-1.6, 0.92, -0.63], [-4.78, 4.6, -10.37], [-3.19, 3.69, -7.79], [-4.78, 4.61, -8.42], [-3.19, 3.69, -5.83], [-4.78, 4.6, -5.19], [-3.19, 3.68, -2.59], [-4.78, 4.6, -3.24], [-3.19, 3.68, -0.64], [-6.4, 7.33, -10.39], [-4.8, 6.46, -7.78], [-6.46, 7.25, -8.44], [-4.78, 6.45, -5.83], [0.0, 1.83, -15.58], [1.6, 0.92, -12.98], [0.0, 1.84, -13.62], [1.6, 0.93, -11.03], [0.0, 1.84, -10.39], [1.63, 0.98, -7.79], [0.01, 1.86, -8.43], [1.61, 0.95, -5.84], [0.01, 1.84, -5.19], [1.59, 0.91, -2.59], [0.0, 1.84, -3.23], [1.57, 0.89, -0.64], [-0.01, 1.82, 0.01], [1.55, 0.83, 2.6], [0.0, 1.83, 1.96], [1.58, 0.9, 4.55], [-1.59, 4.6, -15.57], [0.0, 3.68, -12.98], [-1.59, 4.6, -13.62], [-0.01, 3.68, -11.02], [-1.59, 4.61, -10.39], [0.0, 3.7, -7.8], [-1.6, 4.61, -8.43], [0.0, 3.68, -5.84], [-1.59, 4.6, -5.19], [-0.01, 3.68, -2.61], [-1.6, 4.6, -3.23], [-0.02, 3.67, -0.63], [-3.19, 7.37, -15.58], [-1.6, 6.44, -12.98], [-3.19, 7.37, -13.62], [-1.61, 6.45, -11.02], [-3.2, 7.38, -10.38], [-1.6, 6.45, -7.79], [-3.2, 7.38, -8.42], [-1.59, 6.43, -5.83], [-3.18, 7.35, -5.16], [-1.59, 6.44, -2.59], [-3.19, 7.35, -3.21], [-1.59, 6.44, -0.63], [-4.78, 10.13, -15.58], [-3.19, 9.21, -12.98], [-4.79, 10.12, -13.62], [-3.21, 9.22, -11.02], [-4.89, 10.09, -10.53], [-3.05, 9.19, -7.71], [-4.52, 10.32, -7.81], [-3.1, 9.17, -5.76], [-4.78, 10.14, -5.45], [-3.21, 9.22, -2.64], [-4.79, 10.11, -3.34], [-3.19, 9.21, -0.66], [1.58, 4.59, -15.55], [3.21, 3.69, -13.02], [1.59, 4.61, -13.61], [3.18, 3.69, -11.05], [1.59, 4.6, -10.4], [3.19, 3.7, -7.79], [1.59, 4.61, -8.43], [3.19, 3.69, -5.83], [1.58, 4.61, -5.22], [3.16, 3.66, -2.69], [1.57, 4.61, -3.26], [3.09, 3.6, -0.77], [-0.01, 7.36, -15.58], [1.58, 6.44, -12.97], [-0.01, 7.36, -13.62], [1.58, 6.45, -11.02], [-0.01, 7.37, -10.38], [1.59, 6.45, -7.8], [-0.01, 7.37, -8.42], [1.59, 6.45, -5.84], [0.0, 7.37, -5.19], [1.59, 6.45, -2.61], [0.0, 7.36, -3.23], [1.61, 6.43, -0.62], [-1.6, 10.12, -15.58], [0.0, 9.21, -12.98], [-1.6, 10.12, -13.62], [-0.01, 9.21, -11.03], [-1.61, 10.13, -10.37], [0.03, 9.21, -7.77], [-1.52, 10.14, -8.43], [0.02, 9.21, -5.82], [-1.57, 10.14, -5.15], [0.01, 9.21, -2.59], [-1.58, 10.13, -3.21], [0.01, 9.19, -0.63], [-3.19, 12.87, -15.57], [-1.59, 11.96, -12.98], [-3.18, 12.88, -13.62], [-1.59, 11.97, -11.02], [-3.18, 12.89, -10.38], [-1.58, 11.98, -7.78], [-3.12, 12.97, -8.44], [-1.59, 11.97, -5.82], [-3.15, 12.93, -5.14], [-1.58, 11.97, -2.58], [-3.17, 12.88, -3.2], [-1.59, 11.96, -0.63], [3.18, 7.35, -10.39], [4.76, 6.42, -7.79], [3.19, 7.36, -8.43], [4.77, 6.44, -5.83], [1.59, 10.12, -10.38], [3.19, 9.2, -7.78], [1.62, 10.13, -8.43], [3.19, 9.2, -5.83], [0.0, 12.88, -10.38], [1.62, 11.96, -7.78], [0.03, 12.89, -8.43], [1.6, 11.96, -5.83], [0.01, 12.89, -5.19], [1.6, 11.96, -2.59], [0.01, 12.88, -3.23], [1.6, 11.96, -0.64], [-1.6, 15.63, -15.58], [0.0, 14.72, -12.98], [-1.59, 15.64, -13.63], [0.0, 14.72, -11.02], [-1.59, 15.66, -10.4], [0.02, 14.73, -7.8], [-1.56, 15.68, -8.44], [0.01, 14.73, -5.84], [-1.58, 15.65, -5.21], [0.0, 14.72, -2.6], [-1.59, 15.62, -3.26], [0.0, 14.72, -0.64], [3.18, 12.88, -10.38], [4.85, 11.97, -7.8], [3.23, 12.87, -8.42], [4.77, 11.96, -5.83], [1.59, 15.65, -10.4], [3.2, 14.71, -7.79], [1.62, 15.64, -8.44], [3.19, 14.72, -5.84], [-0.01, 18.4, -10.4], [1.6, 17.48, -7.79], [0.0, 18.4, -8.44], [1.59, 17.49, -5.84]]}}, "notes_on_the_results": {"doubts": ["At 14.3 eV the total energy drifted by +0.6 eV, or 4% of the kick."]}, "run_times": ["r²SCAN relaxation of the crystal's own cell in VASP (4 atoms): 282 s on 16 vCPUs (AMD EPYC).", "r²SCAN relaxation in VASP (192 atoms): 1,568 s on 32 vCPUs (AMD EPYC).", "a leg of a r²SCAN trajectory in VASP, 12 runs (192 atoms): 619 to 7,379 s each on 32 vCPUs (AMD EPYC, Intel Xeon).", "r²SCAN relaxation after a trajectory, in VASP, 2 runs (192 atoms): 1,185 to 2,340 s each on 32 vCPUs (AMD EPYC).", "single points in VASP (r²SCAN, PBEsol, RPBE), 3 runs (192 atoms): 426 to 431 s each on 32 vCPUs (AMD EPYC, Intel Xeon).", "single point in VASP (r²SCAN), 7 runs (192 atoms): 597 to 1,922 s each on 32 vCPUs (AMD EPYC, Intel Xeon).", "single points in VASP (r²SCAN, HSE06), 3 runs (192 atoms): 3,790 to 4,206 s each on 32 vCPUs (AMD EPYC).", "r²SCAN single point in VASP, with Bader's charges by critic2 (192 atoms): 369 s on 32 vCPUs (AMD EPYC)."]}